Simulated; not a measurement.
{"formula": "BiTi4S8", "space_group": "C2", "property": "magnetic ground state among collinear orders", "method": {"name": "r²SCAN", "program": "dft", "known_error": "On insulators without a U in our tests, it told rightly whether a magnet has a net moment or is an antiferromagnet in 124 of 135, missed measured ordered moments by 0.4 μB on average, and gave an order to 9 of 22 that really have none. Its competing phases and elements may have used any of our builds. Put on one zero, their energies agreed within 0.13 meV per atom in nine of ten, but about one magnetic run in fifty ended in another state."}, "notes": ["The moments are spins alone, and a site's is that within a sphere whose radius is about 0.4 of its atom's shortest bond.", "A label such as Ti1 counts that element's sites, in the structure's order.", "The values with spin–orbit coupling rest on a further run, with no atom moved and the spins started along c. All the others leave it out.", "Without spin–orbit coupling, the gap in r²SCAN of a compound of Pb, Bi or Po can be far wider than the real one, as it is in PbTe and Bi₂Te₃.", "With spin–orbit coupling a gap in r²SCAN is usually too narrow, so it needn't be nearer the real one than the gap without."], "caution": "Some of these results are doubtful; see the notes after them.", "values": {"magnetic_order": "antiferromagnetic", "kind_of_order_is_decided_in_this_method": true, "net_moment_μB_per_formula_unit": 0.0, "site_moments_μB": {"Ti1": [0.76, -0.76], "Ti2": [0.47, -0.47], "Ti3": [0.39, -0.39]}, "with_spin_orbit": {"sizes_of_spin_moments_μB": {"Ti": {"from": 0.38, "to": 0.73}}}, "without_it_on_the_same_k_points": {"sizes_of_spin_moments_μB": {"Ti": {"from": 0.39, "to": 0.76}}}, "list_of_orders_from_another_structure_or_filling": [{"order": "parallel spins", "energy_meV_per_magnetic_atom": 0}, {"order": "the ground state's order (spins opposed in half of the Ti–Ti pairs at 3.47 Å and half at 7.03 Å)", "energy_meV_per_magnetic_atom": 8.3}, {"order": "spins opposed in none of the Ti–Ti pairs at 3.47 Å and all at 7.03 Å", "energy_meV_per_magnetic_atom": 12.0}, {"order": "no moments", "energy_meV_per_magnetic_atom": 34}]}, "structure": {"cell": {"a": 12.033, "b": 7.007, "c": 7.766, "beta": 121.29}, "sites": [["Bi", "2a", 0, 0, 0], ["Ti", "2b", 0, 0.4874, 0.5], ["Ti", "2b", 0, 0.9308, 0.5], ["Ti", "4c", 0.2423, 0.6876, 0.4944], ["S", "4c", 0.007, 0.7037, 0.2666], ["S", "4c", 0.0143, 0.2033, 0.3032], ["S", "4c", 0.2375, 0.9398, 0.7076], ["S", "4c", 0.2381, 0.4447, 0.7161]], "relaxed_in": "r²SCAN", "starting_structure": "a calculated one from the Alexandria database"}, "ground_state": {"method": "r²SCAN", "program": "dft", "energy_above_hull_meV_per_atom": 56}, "notes_on_the_results": {"notes": ["By their coarse meshes of k-points, the list's energies can be several meV off.", "The runs in the list of orders had another structure, spin state or filling of the orbitals than the ground state, so their energies don't measure the coupling of its spins.", "The crystal's relaxation began in space group R-3m with 13 atoms in the primitive cell, and didn't keep that symmetry.", "Spins are parallel out to 3.40 Å, and opposed in all of the Ti3–Ti3 pairs at 3.51 Å and in all of the Ti2–Ti3 pairs at 3.57 Å.", "This is the lowest state found from nine collinear starts. The list's distances and energies, per Ti, are from rougher runs with fewer k-points, on the structure to which parallel spins first relaxed. With the two compared states relaxed and with the full k-points, this state lies 3.0 meV per Ti below parallel spins.", "This order ends lower than in the list, after a relaxation that strains the crystal by up to 1.5% and shifts atoms by up to 0.33 Å.", "Parallel spins gain 27 meV per Ti by a distortion that changes the crystal's symmetry, to which an opposed order led, and the comparison allows for that."]}}